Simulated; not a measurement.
{"formula": "Al4C2SeS", "space_group": "I-4", "property": "point defect", "of": {"defect": "C vacancy", "site": ["C", "2a", 0, 0, 0]}, "method": {"name": "HSE06 supercell at one k-point, with the atoms held where r²SCAN left them after a search in PBEsol, and corrected for its size", "program": "VASP 6.6.1, with our DFT code for the band gap and the permittivities, and pydefect 0.10.1 for the correction", "known_error": "Seven anion vacancies' levels were 0.5 eV from measured ones on average."}, "notes": ["The remaining notes are on the crystal's structure and ground state.", "The gap in r²SCAN is typically 20 to 30% too narrow, by our tests."], "caution": "Some of these results are doubtful; see the notes after them.", "structure": {"cell": {"a": 5.099, "c": 9.741}, "sites": [["Al", "8g", 0.1685, 0.2448, 0.1273], ["C", "2a", 0, 0, 0], ["C", "2c", 0, 0.5, 0.25], ["Se", "2b", 0, 0, 0.5], ["S", "2d", 0, 0.5, 0.75]], "relaxed_in": "r²SCAN", "starting_structure": "a calculated one from the Open Quantum Materials Database"}, "values": {"host_band_gap_eV": 2.29, "stable_charges": [2, 1, 0], "further_charges_may_be_stable": true, "transition_levels": [{"charges": "+2/+1", "above_valence_band_eV": 1.18, "below_conduction_band_eV": 1.11}, {"charges": "+1/0", "above_valence_band_eV": 1.46, "below_conduction_band_eV": 0.83}]}, "ground_state": {"method": "r²SCAN", "program": "our DFT code", "energy_above_hull_meV_per_atom": 8, "magnetic_order": "none"}, "notes_on_the_results": {"notes": ["Charges from +4 to 0 were calculated, in a supercell of 64 atoms whose images lie 10.2 Å apart. There, at one mean-value k-point, away from Γ, VASP relaxed 13 defect structures with PBEsol, and then, with r²SCAN, the best at each charge that the defect held. A relaxation stops, often at its first step in the second functional, once it is predicted to gain under 4 meV more in the first or 8 meV in the second, and that gain is counted. One that runs out of steps may have up to 50 meV left. The size correction (after Kumagai and Oba) uses a static permittivity of 9.1 to 10.9 by axis. Of two sites it is on the one that is lowest at a charge of +4, by 0.06 eV in PBEsol. Its other charges were started only there, and on another site its levels may differ.", "VASP then ran HSE06 on four of the defect's structures and on the perfect cell, with the atoms held. Those are the states that were stable in r²SCAN or might become so, and the hybrid hasn't tested any other charge. The valence-band top is the perfect cell's highest level, moved by r²SCAN's step from its k-point to the true top, and the gap of 2.3 eV is HSE06's by our DFT code.", "As the Fermi level rises through the gap, the defect's charge goes from +2 to +1, then 0. (+2/+1) lies 1.18 eV above the valence-band top and 1.11 eV below the conduction-band bottom. (+1/0) lies 1.46 eV above the valence-band top and 0.83 eV below the conduction-band bottom. No negative state was found to be stable in the gap.", "Counting from the valence-band top, the study from r²SCAN's energies, in the same gap, has (+2/+1) at 1.20 eV; (+1/0) at 1.63 eV.", "At a charge of +2, its 4 nearest Al (at first 1.96 Å away) move about 0.2 Å outwards. At a charge of +1, with one unpaired electron, its 4 nearest Al (at first 1.96 Å away) move about 0.1 Å outwards. At a charge of 0, its 4 nearest Al (at first 1.96 Å away) move about 0.05 Å outwards.", "No run was made at a negative charge, since the search stops where PBEsol shows no level of the defect's own for more electrons, so such a state isn't ruled out."]}, "run_times": {"this_property": ["Our DFT code, r²SCAN single point (8 atoms, 75 k-points): 5 s on 4 vCPUs (AMD EPYC).", "Our DFT code, HSE06 single point with band energies (8 atoms, 75 k-points, bands at 2 k-points): 40 s on 16 vCPUs (AMD EPYC).", "Our DFT code, r²SCAN single point with band energies (8 atoms, 128 k-points, bands at 4 k-points): 7 s on 4 vCPUs (AMD EPYC).", "Our DFT code, r²SCAN DFPT Γ-point phonons, permittivity and Born charges with their ground state (8 atoms, 128 k-points, further k-points of its own for the field's response): 23 s on 16 vCPUs (AMD EPYC).", "pydefect, finite-size charge corrections, 16 runs: 2 to 3 s each on 4 vCPUs, summing to 37 s.", "Its runs, timed or not, include those on the perfect crystal, and the semilocal search for the defect's structures."]}}